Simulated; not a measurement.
{"formula": "K3Hg2CdF9", "space_group": "P-3m1", "property": "electric field gradients and quadrupole couplings", "method": {"name": "r²SCAN", "program": "dft", "known_error": "These runs use's own PAW data, which differ from the ground state's."}, "notes": ["The gradients are for atoms at rest. Vzz is the tensor's principal value of largest size. A coupling is the size of eQVzz/h, for the isotope's tabulated quadrupole moment Q (Stone, IAEA, INDC(NDS)-0833, 2021). A site's number counts its element's sites in the structure's order.", "Spin–orbit coupling is left out, which can move the gradients at and beside Hg. In our tests it moved some heavy elements' by next to nothing, and Bi's in Bi₂Se₃ by over half.", "We haven't compared a gradient at Hg with measurement, so the known error doesn't cover it.", "The remaining notes are on the crystal's structure and ground state.", "The gap of a halide in r²SCAN is typically 25 to 35% too narrow, by our tests.", "With spin–orbit coupling a gap in r²SCAN is usually too narrow, so it needn't be nearer the real one than the gap without."], "values": {"sites": {"K1": {"Vzz_1e21_V_per_m2": -0.68, "asymmetry": 0.0, "isotope": "39K", "quadrupole_coupling_size_MHz": 0.997, "highest_NQR_line_MHz": 0.498}, "K2": {"Vzz_1e21_V_per_m2": 0.015, "asymmetry": 0.0, "isotope": "39K", "quadrupole_coupling_size_MHz": 0.021, "highest_NQR_line_MHz": 0.011}, "Hg": {"Vzz_1e21_V_per_m2": 3.76, "asymmetry": 0.0, "Vzz_axis": "along c", "isotope": "201Hg", "quadrupole_coupling_size_MHz": 35.2, "highest_NQR_line_MHz": 17.6}, "Cd": {"Vzz_1e21_V_per_m2": -2.83, "asymmetry": 0.0}, "F1": {"Vzz_1e21_V_per_m2": 10.1, "asymmetry": 0.04}, "F2": {"Vzz_1e21_V_per_m2": 9.49, "asymmetry": 0.02}}}, "structure": {"cell": {"a": 6.338, "c": 7.735}, "sites": [["K", "1a", 0, 0, 0], ["K", "2d", "1/3", "2/3", 0.2908], ["Hg", "2d", "1/3", "2/3", 0.8226], ["Cd", "1b", 0, 0, 0.5], ["F", "3e", 0.5, 0, 0], ["F", "6i", 0.1576, 0.8424, 0.674]], "relaxed_in": "r²SCAN", "starting_structure": "a calculated one from the Alexandria database"}, "ground_state": {"method": "r²SCAN", "program": "dft", "energy_above_hull_meV_per_atom": 47, "magnetic_order": "none"}, "run_times": {"this_property": ["r²SCAN single point with electric field gradients (15 atoms, 144 k-points): 14 s on 4 vCPUs (Intel Xeon)."]}}